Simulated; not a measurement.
{"formula": "Mo2GaC", "space_group": "P6_3/mmc", "property": "lattice thermal conductivity", "of": {"temperature_K": 600}, "method": {"name": "the phonons' Boltzmann equation with three-phonon, four-phonon and isotope scattering but none by electrons, and wave-like tunnelling between branches, on forces from r²SCAN", "program": "The DFT code, phono3py 4.13 and FourPhonon 1.3, with our own scripts for the force constants", "known_error": "In our test on six metals, against the lattice's part in published calculations that have the electrons' scattering, three came within 15% and three were about 2 to 4 times too high, and four carbides and nitrides that we checked for their high values were 4 to 9 times too high."}, "notes": ["The crystal is taken as perfectly ordered, and any mixing of its elements on one kind of site, as in a solid solution, would usually lower the conductivity, and greatly if their masses differ widely.", "The conductivity is a mean over directions, for the perfect lattice as it is at 0 K, whether or not that survives to this temperature.", "The force constants were fitted to the forces in 78 randomly displaced supercells, without the long-range forces of Born charges, which need a gap.", "In r²SCAN the crystal has no gap, or one of under 0.1 eV. Heat that electrons carry, which is most of a good metal's, is left out, and so is their scattering of phonons. In our test, InAs, InSb and black phosphorus, whose calculated gaps are under 0.1 eV, came within 13% of their measured conductivities. Cu, TiC and θ-TaN came within 15% of the lattice's part in published calculations that have that scattering, but W was 4 times as high. Al was about 2 to 3.5 times as high as published even without it. TiN, HfN, TaC and NbC, which were checked for their high values, were 4 to 9 times as high as published lattice parts.", "The strongest bonds set the cubic forces' share, which says little of a loosely held atom.", "The carriers' medians are weighted by the heat that each mode carries, and that of the free path needn't be the product of the other two. These medians follow whichever modes still carry the heat, so more scattering can raise them.", "Branches are counted from the lowest at each wavevector.", "The phonons' mesh has 1,445 wavevectors, and a listed mode's share of the heat is that of all its equivalent wavevectors together. The modes nearest Γ also stand for the longer waves that the mesh misses, so their shares, and those of the lowest frequencies, depend on the mesh.", "Tunnelling between branches is in the conductivity, and is left out of the shares of the heat and of the medians. Tunnelling isn't calculated again for any figure in grains, with one isotope or without four-phonon scattering.", "The grains' walls are taken to scatter every phonon.", "The heat capacity and the diffusivity too are the vibrations' alone.", "The supercells' electrons are smeared by 0.2 eV, which weakens any anomaly that comes from the Fermi surface.", "Wavevectors q are in the reciprocal axes of the conventional cell."], "structure": {"cell": {"a": 3.056, "c": 13.09}, "sites": [["Mo", "4f", "1/3", "2/3", 0.5889], ["Ga", "2c", "1/3", "2/3", 0.25], ["C", "2a", 0, 0, 0]], "relaxed_in": "r²SCAN", "starting_structure": "a calculated one from the Materials Project"}, "values": {"conductivity_W_per_m_K": 4.3, "conductivity_by_axis_W_per_m_K": {"a": 4.3, "b": 4.3, "c": 4.2}, "isotopically_pure_conductivity_W_per_m_K": 4.5, "conductivity_in_100_nm_grains_W_per_m_K": 3.7, "lattice_thermal_diffusivity_mm2_per_s": 1.4, "isochoric_heat_capacity_MJ_per_m3_K": 2.98, "heat_carriers": {"median_free_path_nm": 5.6, "median_speed_km_per_s": 2.5, "median_lifetime_ps": 2.6, "percent_of_heat_capacity_that_carries_half_the_heat": 5.1}, "frequency_below_which_heat_is_carried_cm-1": {"50%": 112, "90%": 223}, "percent_of_heat_by_frequency_cm-1": {"0 to 100": 46, "100 to 200": 41, "200 to 300": 6, "300 to 400": 0, "400 to 500": 0, "500 to 600": 7, "over 600": 1}, "percent_of_heat_by_branch": {"1": 14, "2": 13, "3": 15, "4": 6, "5": 8, "6": 5, "7 to 24": 40}, "modes_that_carry_the_most_heat": [{"branch": 3, "at": "q = (1/17, 0, 0)", "equivalent_wavevectors": 6, "frequency_cm-1": 41, "speed_km_per_s": 5.6, "lifetime_ps": 13, "percent_of_heat": 3.3}, {"branch": 3, "at": "q = (1/17, 0, 1/5)", "equivalent_wavevectors": 12, "frequency_cm-1": 57, "speed_km_per_s": 6.1, "lifetime_ps": 5.7, "percent_of_heat": 2.7}, {"branch": 1, "at": "q = (1/17, 0, 1/5)", "equivalent_wavevectors": 12, "frequency_cm-1": 25, "speed_km_per_s": 3.5, "lifetime_ps": 14, "percent_of_heat": 2.1}, {"branch": 2, "at": "q = (1/17, 0, 0)", "equivalent_wavevectors": 6, "frequency_cm-1": 31, "speed_km_per_s": 4.0, "lifetime_ps": 16, "percent_of_heat": 2.1}, {"branch": 2, "at": "q = (1/17, 0, 1/5)", "equivalent_wavevectors": 12, "frequency_cm-1": 33, "speed_km_per_s": 3.6, "lifetime_ps": 12, "percent_of_heat": 2.1}, {"branch": 1, "at": "q = (1/17, 0, 0)", "equivalent_wavevectors": 6, "frequency_cm-1": 26, "speed_km_per_s": 3.5, "lifetime_ps": 17, "percent_of_heat": 1.6}, {"branch": 3, "at": "q = (0, 0, 1/5)", "equivalent_wavevectors": 2, "frequency_cm-1": 30, "speed_km_per_s": 5.9, "lifetime_ps": 24, "percent_of_heat": 1.5}, {"branch": 1, "at": "q = (1/17, 1/17, 1/5)", "equivalent_wavevectors": 12, "frequency_cm-1": 46, "speed_km_per_s": 4.2, "lifetime_ps": 6.4, "percent_of_heat": 1.2}], "heat_capacity_weighted_anharmonic_linewidth_percent_of_frequency": 2.2, "cubic_forces_at_classical_thermal_displacements_percent_of_harmonic": 24, "four_phonon_percent_of_heat_carrying_phonons_scattering": 13, "tunnelling_percent_of_conductivity": 5}, "ground_state": {"method": "r²SCAN", "program": "dft", "energy_above_hull_meV_per_atom": 46, "magnetic_order": "none"}, "notes_on_the_results": {"notes": ["The conductivity would be 24% higher without four-phonon scattering, and 3% lower in the relaxation-time approximation.", "Our own correction for the longest sound waves, which phono3py's mesh samples poorly, gives 7% of the conductivity.", "A separate calculation of its harmonic spectrum, by frozen waves, found no imaginary mode at its own wavevectors."]}, "run_times": {"this_property": ["Drawing of randomly displaced supercells: 1 s on 4 vCPUs (AMD EPYC).", "r²SCAN single point, 82 runs: from 10 s (24 atoms, 50 k-points) to 56 s (40 atoms, 105 k-points) on 16 vCPUs (AMD EPYC), summing to 26 min.", "phono3py and FourPhonon, phonon Boltzmann transport with three-phonon scattering and randomly sampled four-phonon processes, after a fit of force constants to given forces (8 atoms, 1,445 three-phonon q-points): 2.7 min on 16 vCPUs (Intel Xeon).", "Together these used 7.8 vCPU-hours."]}}